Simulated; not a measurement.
{"formula": "LaNiO2", "space_group": "P4/mmm", "property": "relaxed structure and ground state", "method": {"name": "PBE", "program": "dft", "in_general": "The crystal is relaxed with density functional theory in a plane-wave PAW code, using PBE, a GGA functional, with spin. DFT starts from a learned potential's guess (PET-MAD or PET-OMat) where that lies near the starting structure, and from the starting structure too where the guess goes far. A few collinear magnetic orders are tried wherever a moment survives, and the relaxation keeps the starting symmetry unless such an order lowers it. All this is at 0 K, for perfectly ordered crystals, without zero-point energy, spin–orbit coupling, a Hubbard U or long-range dispersion forces.", "caveats": ["The ground state's runs didn't search the filling of the open d or f shell, so a state of lower energy, perhaps with a gap, may have been missed."]}, "values": {"volume_Å3_per_atom": 13.29, "density_g_per_cm3": 7.17, "formation_energy_eV_per_atom": -2.153, "band_gap_eV": 0.0, "magnetic_order": "antiferromagnetic", "net_spin_moment_μB_per_formula_unit": 0.0, "largest_atomic_spin_moment_μB": 0.68}, "structure": {"cell": {"a": 3.963, "c": 3.385}, "sites": [["La", "1a", 0, 0, 0], ["Ni", "1d", 0.5, 0.5, 0.5], ["O", "2e", 0, 0.5, 0.5]], "relaxed_in": "PBE", "starting_structure": "a calculated one from the Materials Project", "before_relaxation": {"space_group": "P4/mmm", "cell": {"a": 4.002, "c": 3.339}, "sites": [["La", "1a", 0, 0, 0], ["Ni", "1d", 0.5, 0.5, 0.5], ["O", "2e", 0, 0.5, 0.5]]}}, "notes_on_the_results": {"notes": ["Relaxed LaNiO₂: space group P4/mmm, 4 atoms in the primitive cell, 13.29 Å³ per atom, 7.17 g/cm³", "Neighbours: La has 8 O at 2.61 Å and 8 Ni at 3.27 Å [LaO₈ cube]. Ni has 4 O at 1.98 Å and 8 La at 3.27 Å. O has 2 Ni at 1.98 Å (180° apart) and 4 La at 2.61 Å. The shortest La–La distance is 3.39 Å and Ni–Ni 3.39 Å.", "Formation energy: −2.153 eV per atom, from double hcp La (space group P6_3/mmc), ferromagnetic fcc Ni (space group Fm-3m) and O₂ molecules.", "Magnetism: antiferromagnetic, with no net moment. Spins are parallel out to 3.39 Å, and opposed in all of the Ni–Ni pairs at 3.96 Å and in all at 5.21 Å. The spins form alternating (110) layers, 2.8 Å apart. The pairs that O bridges at over 140° are Ni–O–Ni at 3.96 Å (180°), all opposed. The moments within atomic spheres, whose radii are about 0.4 of each atom's shortest bond and so grow with it, are Ni ±0.68 μB.", "This is the lowest state found from eight collinear starts. On the structure relaxed from parallel spins, rougher runs with fewer k-points give the states these energies in meV per Ni, by the share of Ni–Ni pairs that are opposed: this order (none at 3.40 Å and all at 3.94 Å), −63; all at 3.40 Å and all at 3.94 Å, −61; half at 3.40 Å and all at 3.94 Å, −60; all at 3.40 Å and half at 3.94 Å, −3.8; parallel (0.3 μB on Ni), 0. With each relaxed and with the full k-points, this state lies 65 meV per Ni below parallel spins. The list leaves out further states, from −1.9 up.", "Band gap (PBE): none, as the valence and conduction bands overlap, by at least 0.37 eV. The density of states at the Fermi level, averaged over about 0.1 eV, is 0.13 per eV per atom."]}, "run_times": {"this_calculation": ["PBE single point, 12 runs: from 3 s (4 atoms, 320 k-points, light settings) to 22 s (8 atoms, 800 k-points, spin-polarised) on 4 vCPUs, summing to 78 s.", "PBE relaxation, 3 runs (spin-polarised): from 10 s (4 atoms, 686 k-points, 5 steps) to 22 s (4 atoms, 686 k-points, 6 steps) on 4 vCPUs (Intel Xeon), summing to 50 s.", "PBE relaxation (4 atoms, 3,920 k-points, spin-polarised, 4 steps): 13 s on 16 vCPUs (Intel Xeon).", "PBE single point with band energies, 2 runs (8 atoms, 800 k-points, spin-polarised): 9 s (bands at 619 k-points) and 35 s (bands at 213 k-points) on 16 vCPUs.", "PBE single point with band energies, 2 runs (8 atoms, 800 k-points, spin-polarised): 20 s (bands at 10 k-points) and 22 s (bands at 27 k-points) on 4 vCPUs (Intel Xeon).", "Together these used 27 vCPU-minutes."]}}